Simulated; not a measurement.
{"title": "Selective deposition: the packing of a layer of hexyne [3-hexyne] on bare Co(0001)", "series": [{"series": "Selective deposition: a layer of hexyne [3-hexyne] on each surface", "what_changes": "the surface"}, {"series": "Selective deposition: a layer of each inhibitor on bare Co(0001)", "what_changes": "the inhibitor"}], "layer": "a layer of C₆H₉ from hexyne, held by C–Co bonds", "equation": "hexyne → C₆H₉* + ½ H₂", "notation": "A star marks what is bound to the surface.", "method": {"slab": "The slab was cut from the bulk crystal, with 4 atomic layers. The lowest 2 are held at the bulk's places. Its pattern was then repeated in a wider cell. For this record DFT relaxed all but the 56 held atoms of the slab's 112 (Co₁₁₂), in a periodic cell of 13.03 by 13.03 Å at 120° (1.47 nm²) that is 25 Å high.", "dft": "Plane-wave PAW DFT, with a cutoff of 510 eV (around which the plane waves fade out), a 2×2 mesh of k-points shifted from Γ by 0.5 and 0.5 of a step, Gaussian smearing of 0.2 eV and a dipole correction. Each gas is one molecule in a box, at the same cutoff. Structures were converged on r²SCAN+rVV10's own forces, nearly always to 0.04 eV/Å, and to 0.1 unless a doubt says otherwise, by our optimiser, in which a learned potential only chooses the next point. Each energy is then a single point with a search for lower electronic states, magnetic ones included. That search keeps the slab's magnetic order.", "form": "Its form is the product of a first reaction on the clean face: scission of one of its C–H bonds. Our rule on r²SCAN+rVV10's rates picked it as the likeliest to last, of the forms that were calculated. The hydrogen that it leaves on the face is taken to go as H₂, with no barrier calculated. The fragment may well go on to lose more, which this layer leaves out.", "search": "Molecules were added one at a time, from 597 starts in all, which the potential PET-MAD (PET-MAD-S 1.6, learned from r²SCAN without spin), with D3(BJ) added, relaxed and ranked. The molecules could change their sites, and evenly spaced starts were tried too. The best were also annealed from 450 K with a second learned potential. At each listed coverage DFT took a few steps from the best few of each search, and relaxed the lowest. A lower packing may exist.", "lower_forms": "In r²SCAN+rVV10, the search for a precursor's reactions on this layer found the layer with a hole 0.14 eV lower. DFT relaxed each such form, in which molecules or protons have moved. The energies below are the lowest forms', but the structures, their other properties and the run times are the first search's. RPBE wasn't run on all those forms, so some energies lack it."}, "known_errors": ["This method's transition states missed our check against measurements: r²SCAN+rVV10 put 18 of 19, mostly of small molecules on silicon and metals, lower against the gas than experiments do, and was off by 0.38 eV on average (76% of their mean size, or 3.7 decades in a rate at 250 °C), and rev-vdW-DF2 by 0.30 eV (59%). A second check judged r²SCAN+rVV10's mean errors by pass marks that we fixed beforehand. Its measurements are mostly of small molecules, and its desorptions mostly of weakly bound ones, near 200 K. The 55 free-energy barriers to desorption from metals were 22% off, mostly too high, which passes, but is no better than guessing one value for all (rev-vdW-DF2 was 30% off, mostly too low, and misses). Without Au and Ag r²SCAN+rVV10's error is 32%, which would miss. The 31 on bare oxides and graphite were 18% off, which passes (rev-vdW-DF2 was 29% off, and misses). The 20 prefactors of desorption were 1.5 decades off, mostly too high, which only just passes, but is no better than guessing one value for all. The 16 free-energy barriers to a first reaction on metals were 26% off, mostly too low, which misses (rev-vdW-DF2 was 26% off, mostly too low, and misses). The 14 free-energy barriers to a layer's decomposition on metals were 51% off, mostly too high, which misses, and is no better than guessing one value for all (rev-vdW-DF2 was 50% off, and misses). The worst was four times too high, in a perfect layer that left its fragments no free site, and 3 more layers gave no value. The 10 chances that a precursor reacts at a collision were 4.2 decades off, too high in 8, which misses, and is no better than guessing one value for all (rev-vdW-DF2 was 4.0 decades off, too high in 8, and misses). About half of those references are our estimates from the dose that saturates a face, whereas the calculation is for its best site. The 12 chances that H₂ or CH₄ reacts at a collision with a metal were 1.6 decades off, too high in 12, which passes (rev-vdW-DF2 was 1.0 decades off, too high in 10, and passes). The 43 full layers' densities were 27% off, which misses. On metals the outcome was right for 42 of 43 molecules that react on heating, and 18 of 27 that leave whole, which misses. Another 5 of its slowest cases hadn't ended. No rate was checked for a precursor of Mo, Ru or Hf, on a native oxide, or for any precursor on a layer.", "Of 30 random early layers that were searched again, twice as hard and from another seed, 28 (nine on conductors) were compared in r²SCAN+rVV10, as the other two had since been given another form. The full layer's count changed in 10 (36%), by one molecule in seven and by two in three, so its density is rough. At the same coverage the mean energy of adding moved by 0.05 eV on average (4% of its mean size), either way. The first molecule's moved by over 0.1 eV in five, and by 0.69 eV (32%) at most.", "Every molecule takes one form, that of the first on the clean face, and counts only if it lies about as close to the face as that. Later reactions, such as further bonds to the face or cross-links, are left out, as are the barriers to adding each molecule. The cell holds a whole number of molecules, so the density comes in steps of 0.68 per nm². A real layer has disorder and gaps that so small a cell can't show.", "Energies are electronic ones, extrapolated to no smearing, with no zero-point, thermal or entropy terms and no spin–orbit coupling. They hold for this slab and coverage, and the slab's size wasn't varied for this case.", "These are calculated steps on ideal slabs, and no forecast of whether or where a film grows, even where the methods agree. A rule that we built on such steps called 22 of 50 published cases of selective deposition rightly (44%), where always saying “no selectivity” gets 25."], "coverages": {"about": "An energy of adding is the equation's, for each molecule that was added since the row before, and is negative where that is favourable. Heights are those of each molecule's top atom above the clean face's four highest heavy atoms. The hidden share and the widest opening (a circle's diameter) are of the molecules' van der Waals spheres, seen from straight above. The spacing is the mean distance to the nearest molecule's foot. Charges are Bader's, for each molecule's largest fragment. All but the energies are r²SCAN+rVV10's.", "in_order": [{"molecules": 0, "per_nm2": 0.0, "dipole_e_Å": 0.04, "cell's_moment_muB": 200.0, "work_function_eV": 5.09}, {"molecules": 1, "per_nm2": 0.7, "energy_of_adding_eV": {"r²SCAN+rVV10": -2.38, "rev-vdW-DF2": -2.32, "optB88-vdW": -2.21, "RPBE": -0.74}, "bonds_to_the_face": {"C–Co": {"for_each_molecule": 7.0, "mean_Å": 2.05}}, "heights_Å": [4.5], "spacing_Å": 13.0, "hidden_share": 0.24, "widest_opening_Å": 8.2, "charge_e": -0.75, "dipole_e_Å": 0.59, "cell's_moment_muB": 199.6, "work_function_eV": 4.43}, {"molecules": 2, "per_nm2": 1.4, "bonds_to_the_face": {"C–Co": {"for_each_molecule": 7.0, "mean_Å": 2.04}}, "heights_Å": [4.4, 4.5], "spacing_Å": 6.5, "hidden_share": 0.47, "widest_opening_Å": 5.7, "charge_e": -0.81, "dipole_e_Å": 0.96, "cell's_moment_muB": 199.1, "work_function_eV": 3.97}, {"molecules": 3, "per_nm2": 2.0, "bonds_to_the_face": {"C–Co": {"for_each_molecule": 7.0, "mean_Å": 2.05}}, "heights_Å": [4.5, 4.5, 4.5], "spacing_Å": 6.4, "hidden_share": 0.71, "widest_opening_Å": 4.0, "charge_e": -0.85, "dipole_e_Å": 1.23, "cell's_moment_muB": 198.5, "work_function_eV": 3.65}, {"molecules": 4, "per_nm2": 2.7, "bonds_to_the_face": {"C–Co": {"for_each_molecule": 7.0, "mean_Å": 2.05}}, "heights_Å": [4.4, 4.5, 4.9, 5.0], "spacing_Å": 6.4, "hidden_share": 0.88, "widest_opening_Å": 1.3, "charge_e": -0.86, "dipole_e_Å": 1.4, "cell's_moment_muB": 198.2, "work_function_eV": 3.44}, {"molecules": 5, "per_nm2": 3.4, "is": "the full layer", "bonds_to_the_face": {"C–Co": {"for_each_molecule": 7.0, "mean_Å": 2.06}}, "heights_Å": [4.9, 5.0, 5.0, 5.0, 5.1], "spacing_Å": 4.1, "hidden_share": 0.96, "widest_opening_Å": 1.3, "charge_e": -0.87, "dipole_e_Å": 1.5, "cell's_moment_muB": 197.4, "work_function_eV": 3.31}, {"molecules": 6, "per_nm2": 4.1, "is": "one more than the full layer", "bonds_to_the_face": {"C–Co": {"for_each_molecule": 7.0, "mean_Å": 2.07}}, "heights_Å": [4.9, 4.9, 5.0, 5.0, 5.0, 5.1], "spacing_Å": 3.7, "hidden_share": 1.0, "widest_opening_Å": 0.5, "charge_e": -0.87, "dipole_e_Å": 1.56, "cell's_moment_muB": 197.3, "work_function_eV": 3.23}]}, "full_layer": {"criterion": "By our own criterion the layer is full once further molecules would each gain over 2.0 eV less than the first, on average. That is, roughly and within bounds of our own, how much more weakly a molecule could bind and still be taken up and stay at 200 °C.", "molecules": 5, "per_nm2": 3.4, "count_by_each_method_among_the_listed_coverages": {"r²SCAN+rVV10": 5, "rev-vdW-DF2": 5, "optB88-vdW": 5, "RPBE": 4}}, "values": [{"quantity": "the energy of adding the first molecule", "eV": {"r²SCAN+rVV10": -2.38, "rev-vdW-DF2": -2.32, "optB88-vdW": -2.21, "RPBE": -0.74}}, {"quantity": "the mean energy of adding a molecule, up to the full layer", "eV": {"r²SCAN+rVV10": -1.91, "rev-vdW-DF2": -1.88, "optB88-vdW": -1.81, "RPBE": 0.13}}], "notes": ["On a 3×3 mesh of k-points, r²SCAN+rVV10 moves the first molecule's energy by -0.03 eV (1%).", "On a 3×3 mesh of k-points, r²SCAN+rVV10 moves the full layer's mean energy by -0.02 eV (1%)."], "structure": {"about": "The full layer as r²SCAN+rVV10 relaxed it, in Å, without the hydrogens on carbon. The vacuum lies along +z.", "cell_in_the_plane": [[13.03, 0.0], [-6.52, 11.29]], "molecules": ["C 1.47 2.30 16.04; C 1.52 1.42 14.79; C 1.93 2.14 13.52; C 2.77 3.23 13.49; C 3.29 4.39 14.14; C 4.46 4.52 15.07", "C 3.75 10.40 16.10; C 4.58 9.91 14.92; C 4.24 10.49 13.55; C 3.76 11.78 13.44; C 3.47 12.96 14.17; C 4.58 13.64 14.93", "C 7.79 5.06 16.09; C 7.92 4.24 14.82; C 7.55 4.93 13.52; C 7.07 6.22 13.46; C 6.75 7.42 14.14; C 7.79 8.26 14.84", "C -0.43 12.70 16.17; C -1.36 12.65 14.96; C -0.71 12.51 13.58; C 0.04 11.34 13.44; C 0.29 10.14 14.13; C -0.77 9.42 14.92", "C 1.53 6.89 16.15; C 2.13 7.47 14.87; C 1.44 7.15 13.55; C 0.42 6.23 13.46; C -0.48 5.36 14.13; C -1.69 5.91 14.84"], "atoms_of_the_face_that_they_are_bonded_to": "Co -0.50 5.12 12.09; Co -0.04 7.60 12.04; Co 0.95 1.07 12.03; Co 1.35 3.48 12.00; Co 1.88 5.89 11.98; Co 2.29 8.26 12.07; Co 3.29 1.84 12.02; Co 3.69 4.32 12.11; Co 4.63 9.18 12.07; Co 5.05 0.23 11.97; Co 5.59 2.65 12.11; Co 6.02 5.08 12.06; Co 6.52 7.56 12.10; Co 0.43 9.98 12.07; Co 7.47 1.15 12.05; Co 7.91 3.57 12.05; Co 8.47 5.94 12.01; Co 2.76 10.71 12.04; Co 9.79 1.91 12.11; Co 11.73 0.26 12.02"}, "run_times": ["search for a layer's packing with the learned potential PET-MAD and D3(BJ), 7 runs (127 to 217 atoms): 274 to 926 s each on 32 vCPUs (Intel Xeon).", "r²SCAN+rVV10 relaxation, with the learned potential PET-OMat choosing the steps, 3 runs (112 to 172 atoms): 290 to 814 s each on 32 vCPUs (AMD EPYC).", "r²SCAN+rVV10 single point, with a search for lower electronic states, 9 runs (112 to 202 atoms): 327 to 1,324 s each on 32 vCPUs (AMD EPYC, Intel Xeon).", "anneals by molecular dynamics, and relaxations with a learned potential, and not DFT, 6 runs (127 to 202 atoms): 56 to 117 s each on one shared H100.", "r²SCAN+rVV10 start of a relaxation, with the learned potential PET-OMat choosing the steps, 30 runs (127 to 202 atoms): 513 to 2,964 s each on 32 vCPUs (AMD EPYC, Intel Xeon).", "r²SCAN+rVV10 relaxation of a molecule in the DFT code, with the learned potential PET-MAD choosing the steps, 2 runs (2 to 16 atoms): 13 to 45 s each on 8 vCPUs (AMD EPYC).", "r²SCAN+rVV10 single point of a molecule in the DFT code, with a search for lower electronic states, 2 runs (2 to 16 atoms): 14 to 49 s each on 8 vCPUs (AMD EPYC).", "search for a layer's weakest molecule with the learned potential PET-MAD and D3(BJ) (187 atoms): 126 s on 16 vCPUs (AMD EPYC).", "rev-vdW-DF2 single point, with a search for lower electronic states, 8 runs (112 to 202 atoms): 188 to 891 s each on 32 vCPUs (AMD EPYC, Intel Xeon).", "optB88-vdW single point, with a search for lower electronic states, 8 runs (112 to 202 atoms): 217 to 1,050 s each on 32 vCPUs (AMD EPYC, Intel Xeon).", "RPBE single point, with a search for lower electronic states, 8 runs (112 to 202 atoms): 161 to 831 s each on 32 vCPUs (AMD EPYC, Intel Xeon).", "rev-vdW-DF2 single point of a molecule in the DFT code, with a search for lower electronic states, 2 runs (2 to 16 atoms): 14 to 28 s each on 8 vCPUs (AMD EPYC).", "optB88-vdW single point of a molecule in the DFT code, with a search for lower electronic states, 2 runs (2 to 16 atoms): 14 to 27 s each on 8 vCPUs (AMD EPYC).", "RPBE single point of a molecule in the DFT code, with a search for lower electronic states, 2 runs (2 to 16 atoms): 7 to 15 s each on 8 vCPUs (AMD EPYC).", "r²SCAN+rVV10 single point, with a search for lower electronic states, 3 runs (112 to 187 atoms): 422 to 638 s each on 60 vCPUs (AMD EPYC)."]}